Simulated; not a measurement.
{"material": "amorphous SiO₂/largely crystalline HfO₂ with an oxide layer of 50% Mg and 50% U", "family": "dipole layers between amorphous silica and largely crystalline hafnia", "design": {"dopant": "U", "codopant": "Mg", "share": 50}, "added_cations_1e14_per_cm2": {"Mg": 3.63, "U": 3.63}, "method": "Learned potentials made this structure. NEP89 quenched the two films, and PET-MAD relaxed them, and then, with every mass set to 25 u, melted the middle of the stack at 5000 K, held it at 3200 K for 4.5 ps, cooled it to 1400 K in 9 ps and then to 100 K, and relaxed it. r²SCAN in our DFT code at 500 eV (PAW, Γ point, dipole correction) then relaxed it for up to 12 steps, towards 0.12 eV/Å. Atoms tagged 0 stayed where the potentials put them, and those tagged 2 moved as one body. The undoped stacks' and crystalline oxides' values were calculated beforehand in our DFT code, with the same PAW files. A threshold shift is the vacuum step of a blank, which is the same stack with a layer of HfO₂, less this stack's.", "check_against_measurements": {"summary": "This method missed its check against measured shifts twice. At first, against the stack with no layer, only three of La, Al, Y, Mg and Sc had the right sign, where four were asked. The blank was brought in after that, and Ti, Ta, Sr and three lanthanides were tried, the last with Y standing in for them in the melt. Differences between layers were then 0.32 V off (root mean square), where 0.25 was allowed and predicting no change gives 0.44. Against the blank, ten of the 11 shifts were too negative, and two of the three measured as positive weren't reproduced. The most negative shift was about twice the largest reported for it, and for the four new elements with negative measured shifts, differences were no better than predicting none. So the check supports a large change's direction, and not its size. Most measured doses are unknown, and two values are inferred from abstracts. The other elements, and the gap, thickness and energy, are unchecked.", "properties": {"threshold shift": {"bar": "missed, with differences between layers 0.32 V off, where 0.25 was allowed and predicting no change gives 0.44, and two of three measured positive shifts not reproduced", "least_change_taken_as_resolved": "0.75 V"}}}, "limits": "There is no silicon channel, gate metal or fixed charge, and the layer was put at the interface by hand. The potentials have no explicit long-range electrostatics. PET-MAD's energies favour large dipoles more than r²SCAN's do, so it probably exaggerates differences between layers. The slab's free faces can set its gap. The melt's height is fixed by an assumed volume for each oxide, which the added thickness mostly repeats.", "zero_of_the_shifts": "The blank only adds HfO₂ to HfO₂, which should shift nothing, yet its vacuum step lies 0.26 ± 0.05 V from that of the stack with no layer, for an unknown cause. So the zero of these shifts is unsure by about that much, and those from the blank were mostly more negative than the measured ones.", "cells": 126, "threshold_shift_V": {"mean": -0.366, "standard_error": 0.068}, "added_thickness_angstrom": {"mean": 2.813, "standard_error": 0.019}, "slab_gap_r2SCAN_plus_HSE06_opening_eV": {"mean": 2.583, "standard_error": 0.072}, "energy_per_cation_from_crystalline_oxide_eV": {"mean": 0.257, "standard_error": 0.029}, "single_cells_shifts_V": [-1.18, -1.04, -1.72, -0.34, -1.73, 0.71, -0.0, -1.2, -0.06, -0.89, 0.76, -1.63, -0.41, -0.21, -0.43, -0.42, 0.12, -0.09, 1.2, -0.64, -0.08, -0.12, -0.83, -0.01, -1.13, 0.52, -0.43, -1.77, 0.45, -1.05, -1.27, -0.72, -0.1, -0.64, 0.14, -0.73, -1.58, -0.71, 0.0, -0.0, 1.36, -0.77, -1.18, -0.14, -0.68, 0.37, -0.21, 0.25, 0.17, -1.19, -1.52, 0.82, -0.48, -0.37, -0.4, -0.44, -1.12, -1.43, -1.75, -0.32, -0.99, -0.21, 0.48, -1.17, -0.83, 0.03, -2.08, -0.72, -0.52, 1.73, 0.1, -0.9, -1.1, 0.11, -0.15, -0.28, -0.16, -0.27, -0.41, -1.45, 0.09, -2.87, 0.52, 0.53, -0.57, -0.03, -0.7, -1.35, 0.32, 0.76, 0.51, -0.58, 0.28, 0.09, -0.92, 0.2, -0.07, -0.81, 0.09, -0.94, 0.59, 0.34, 1.43, 0.48, -0.39, -0.16, 0.84, -0.43, -0.29, 0.16, -0.92, -0.71, 0.41, -0.53, -0.86, 0.16, -0.39, -0.54, 0.3, -0.05, 0.82, -1.61, -0.22, -1.19, -0.22, -0.63], "report": "Means over 126 cells, each ± its standard error. Of its oxygens, 46% also bind Si and 50% Hf. Its depths have a standard deviation of 2.6 Å.\nU: effective coordination number 4.4, with U–O bonds of 2.01 Å. Of its oxygens, 24% also bind Si and 51% Hf. Its depths have a standard deviation of 1.7 Å.\nAgainst the stack with no layer, Si–O–Si bridges change by −2.5 ± 0.2 a cell, and oxygens on just one Si by +5.2 ± 0.4. Against the blank, whose HfO₂ itself opens about two bridges, they change by −0.4 ± 0.2 and +1.1 ± 0.4.\nThickness added to the stack with no layer: +2.81 ± 0.02 Å. The melt was held 2.77 Å taller, by an assumed 38.2 Å³ for each added cation with its oxygen, so this thickness mostly repeats an input.\nGap of the whole slab: 2.58 ± 0.07 eV, against 5.09 in the blank. It is r²SCAN's mean of 1.19 eV, plus the 1.39 eV that HSE06 adds in 4 of the cells.\nIn r²SCAN the highest filled state lies 93% on O, with 36% in the two unmelted outer layers. In r²SCAN the lowest empty state lies 89% on U, 10% on O, with 0% in the two unmelted outer layers. A state's shares are as our DFT code divides it among the atoms, and another division would give other shares.\nEnergy to take in a cation from MgO (space group 225, relaxed in r²SCAN in VASP) and UO₃ (space group 19, relaxed in r²SCAN in VASP): +0.26 ± 0.03 eV. It includes what the fast quench leaves in the glass.\nr²SCAN's root mean square force on the melted atoms was 0.36 eV/Å before it relaxed them. The largest force left in a cell has a median of 0.10 eV/Å, and is at most 2.35.", "run_times": ["melt and quench of 2 cells with the learned potential PET-MAD, 64 runs (168 atoms): 2,465 to 4,937 s each on 4 vCPUs (AMD EPYC, Intel Xeon).", "r²SCAN relaxation in our DFT code, 128 runs (168 atoms): 427 to 2,432 s each on 16 vCPUs (AMD EPYC, Intel Xeon).", "HSE06 single point in our DFT code, 4 runs (168 atoms): 837 to 1,033 s each on 16 vCPUs (AMD EPYC)."]}